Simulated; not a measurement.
{"formula": "MnInO3", "space_group": "P6_3cm", "property": "orbital make-up of the electronic states", "method": {"name": "r²SCAN+U (U = 1.7 eV on Mn), with Löwdin's projections of the states", "program": "our DFT code", "known_error": "In our tests on eleven compounds of Cr to Ni, VASP's U, which acts on other orbitals than our DFT code's, gave the d states 1 to 9 points more of the valence edge, in one made the lowest empty state another band's, and moved the d states' centre up by up to 0.4 eV and the anion's p down by up to 0.6 in the five where those were compared, while another choice of orbitals often changes a share by 10 to 60% of itself."}, "notes": ["Our DFT code projects the states on free atoms' orbitals, made orthogonal by Löwdin's method, and our own script averages over energy, so counts and shares are approximate.", "A shell's centre is the mean energy of the middle 80% of its filled states, over all its element's atoms, and its marks are the means around their 10% and 90% points. Its count includes its share of the bonds, so a formally empty shell has one too.", "What a shell has below the lowest energy that is counted, as in the 2s bands of N, O and F, is left out, so its count can be short.", "Energies are from the valence-band top, and states are counted down to −12 eV, or −17 for In 5s. A shell may have gaps between its marks, so its centre is a mean and needn't be a level. Weight in a distant band can pull a mark far out, and the centre too.", "The U lowers the filled states of the shell that it acts on and raises the empty ones, so these figures depend on its size.", "The shares of the highest filled and the lowest empty state are means over any states that are degenerate with them. Those within 0.3 eV can differ, since a flatter band nearby can outweigh that state.", "The rest of the states lies in shells that aren't named, such as most elements' outer s, or in no orbital, as between the atoms. Most metals' empty p shells aren't projected on, so their neighbours' counts and shares take in part of that weight.", "These states are calculated without spin–orbit coupling, which would split In 5p.", "The remaining notes are on the crystal's structure and ground state.", "In our tests on oxides, the gap in r²SCAN with a U missed measured ones by 0.5 eV on average, and was about as often too wide as too narrow.", "r²SCAN+U can choose the wrong magnetic order, or give one to a crystal that really has none."], "caution": "The crystal's structure or ground state is in some doubt; see the notes after the results.", "structure": {"cell": {"a": 5.912, "c": 11.477}, "sites": [["Mn", "6c", 0.3347, 0, 0], ["In", "2a", 0, 0, 0.228], ["In", "4b", "1/3", "2/3", 0.2634], ["O", "2a", 0, 0, 0.026], ["O", "4b", "1/3", "2/3", 0.4831], ["O", "6c", 0.3097, 0, 0.8348], ["O", "6c", 0.3591, 0, 0.1646]], "relaxed_in": "r²SCAN+U (U = 1.7 eV on Mn)", "starting_structure": "a calculated one from the Materials Project"}, "values": {"filled_shells": {"Mn 3d": {"electrons_per_atom": 4.9, "centre_eV": -3.32, "lower_mark_eV": -5.5, "upper_mark_eV": -0.7}, "In 5s": {"electrons_per_atom": 0.5, "centre_eV": -5.64, "lower_mark_eV": -6.5, "upper_mark_eV": -3.2}, "In 5p": {"electrons_per_atom": 0.7, "centre_eV": -4.03, "lower_mark_eV": -5.6, "upper_mark_eV": -1.9}, "O 2p": {"electrons_per_atom": 5.0, "centre_eV": -3.22, "lower_mark_eV": -5.6, "upper_mark_eV": -1.1}}, "shares_within_0.3_eV_of_the_valence_band_top_percent": {"O 2p": 50, "Mn 3d": 46, "the rest": 3}, "shares_within_0.3_eV_of_the_conduction_band_bottom_percent": {"Mn 3d": 56, "O 2p": 24, "In 5p": 3, "In 5s": 2, "the rest": 14}, "shares_of_the_highest_filled_state_percent": {"Mn 3d": 53, "O 2p": 43, "the rest": 3}, "shares_of_the_lowest_empty_state_percent": {"Mn 3d": 51, "O 2p": 20, "In 5p": 9, "In 5s": 1, "the rest": 19}, "other_spins_edge_below_the_valence_band_top_eV": 0.49, "other_spins_edge_above_the_conduction_band_bottom_eV": 0.61, "top_and_bottom_have_opposite_spins": false}, "ground_state": {"method": "r²SCAN+U", "program": "our DFT code", "energy_above_hull_meV_per_atom": 0, "magnetic_order": "ferrimagnetic"}, "notes_on_the_results": {"notes": ["The remaining notes are on the crystal's structure and ground state.", "The crystal's relaxation began in space group P-3c1 with 30 atoms in the primitive cell, and didn't keep that symmetry.", "The electrons with a U may settle in several states, and this is the lowest that a search found in this cell."]}, "run_times": {"this_property": ["Our DFT code, r²SCAN+U single point with density of states (30 atoms, 75 k-points, 605-point k-mesh for the density of states, spin-polarised): 4.9 min on 16 vCPUs (AMD EPYC)."]}}